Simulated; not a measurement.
{"what": "Modifying a surface, as before an etch: added HF, on amorphous HfO₂ with 6.7 OH per nm²", "coverage": "1 HF molecule in the cell, which is 0.8 per nm²", "series": "The coverage changes, through 1, 2, 4, 6 and 8 in the cell.", "method": "Plane-wave PAW DFT in our DFT code, with a smooth cutoff centred on 570 eV, a Γ-centred 2×2 mesh, a dipole correction, and Gaussian smearing of 0.02 eV, extrapolated to zero. Slabs and gases were relaxed in r²SCAN+rVV10. RPBE, rev-vdW-DF2 and HSE06 are single points on the r²SCAN+rVV10 structures and lattice, and of those only rev-vdW-DF2 has dispersion. The cell keeps the untreated lattice, so a modified layer can be strained. Energies have no zero-point, thermal or spin–orbit terms, and none is a barrier. Each slab's energy had a search for lower electronic states, spin-polarised ones included (a lighter one in HSE06). Each gas is the lowest of a few shapes, in each functional's own lowest spin, which needn't be the measured ground state.", "starting_surface": "Hf₂₈H₁₄O₆₃, over 119.5 Å². The slab was cut from a glass that the learned potential PET-MAD-S 1.6 quenched from the melt, and that r²SCAN+rVV10 relaxed to zero stress. Its lower part is held, and carries three split water molecules. That potential placed the water, and annealed the slab, and r²SCAN+rVV10 then chose among several forms. This is one patch of 1.2 nm² of one glass, whose sites differ from each other and from other patches'.", "search": "Basin hopping with short anneals, on the learned potentials PET-MAD-XS and PET-MAD-S (1.6), which have no spin, tried 3,962 structures, with the added atoms on the surface, in its bonds and beneath it. The lowest structures with other added elements were also tried here, first on a learned potential. The structure shown was missed by this coverage's own search, and made from the lowest with another element in the added one's place. The surface's own atoms could move, but none was added or lost. A structure didn't count if a molecule had come off (but for a hydride that hydrogen bonds hold), if two like added atoms had bonded, if one lay among the held atoms, or if it stood over 6 Å above the starting top. DFT calculated 17 of them and relaxed 15, with PET-MAD-S choosing the optimiser's steps. The lowest in this cell needn't be the real surface's form, nor one that it can reach.", "known_errors": "This surface's values haven't been checked against measurements. On elemental metals, r²SCAN+rVV10 overbound 14 measured adatoms by a mean 12% of their bonds (0.41 eV), and RPBE erred by 5%. Against nine measured enthalpies of reactions among main-group gases, the bare electronic energies were off by a mean 2% (0.16 eV) in r²SCAN+rVV10, 8% in RPBE, 5% in rev-vdW-DF2 and 2% in HSE06. Against four of tungsten's fluorides, which also lack spin–orbit coupling, r²SCAN+rVV10 overbound by a mean 7% (0.9 eV). Removal energies haven't been checked against measurements, and aren't etch rates. They can jump by several eV between coverages, with how well the hole heals. Of about 1,600 whose remaining atoms another calculation also reached, a fifth were over 10% lower with the rest in its lowest known form. RPBE's removal energies can be far below the others'. In one test each on Si, TiN and HfO₂, relaxing the slabs in RPBE at its own volume raised them by 1, 5 and 19% (up to 0.65 eV), which closed under a fifth of that difference. A second search, twice as hard and from another seed, ended over 0.05 eV a cell above or below the first in 3 of 78 plain overlayers, and in 33 of 76 rebuilt layers. Those 33 differed by a median 3% of the mean reaction energy (0.04 eV), and four by over 10%. On the same structures and one k-point, VASP differed from our DFT code by a mean 0.7% in both 173 reaction energies (0.01 eV) and 100 removal energies (0.03 eV). Lower structures can still have been missed. A rebuilt layer's shift of levels depends on the structure that its search ended in, which all the methods share. In 76 such layers a second search moved it by a mean 22% (0.24 eV) in r²SCAN+rVV10, and by up to 2 eV, with a change of sign. It moved 78 plain overlayers' shifts by a mean 4%, and seven of those by 0.05 to 0.5 eV.", "lowest_structure_in_r²SCAN+rVV10": "Back bonds broken in the cell: 2 (2 of them to the starting surface's bridging OH, NHₓ or F). Added atoms that lie beneath a neighbour, other than H on N, O or a halogen: 0. Atoms other than H, N, O, S and halogens that lie over 1.2 Å from the starting places that they best match: 1 Hf (up to 1.2 Å). Still whole: 0 of the 1 HF. New bonds among the surface's own atoms: 3 Hf–O. New bonds to the starting surface's terminal groups aren't counted, though those can take part. Formed, and still on the surface: 1 H₂O (1 bonded to an atom of the surface).", "reaction_energies_eV (negative is downhill)": [{"reaction": "HF(g) → HF(surface, split or whole)", "mean_from_the_starting_surface": {"r²SCAN+rVV10": -1.76, "RPBE": -0.59, "rev-vdW-DF2": -1.48, "HSE06": -1.15}, "methods_on_its_sign": "they agree"}], "taking_off_an_atom": {"about": "The energy to take one atom of the surface into the gas, alone or with ligands from within 5 Å. PET-MAD-S ranked up to 12 unlike atoms that have enough within that reach, mostly with only their own and the nearest others, and DFT relaxed what the easiest of those left behind. That had no further search, so each value is an upper bound on its reaction's energy in this cell. A lone atom was taken from a modified site. Bonds and moves are net changes, since a like atom can drop into the hole. Only these products were tried.", "from_this_surface": [{"leaves_as": "H₂O(g)", "its_unpaired_electrons_in_r²SCAN+rVV10": 0, "energy_eV": {"r²SCAN+rVV10": 1.53, "RPBE": 0.71, "rev-vdW-DF2": 1.31, "HSE06": 1.19}, "methods_on_the_sign": "they agree", "bonds_cut": {"Hf–O": 2, "O–H": 1}, "net_bonds_gained_by_the_rest": {"Hf–F": 1}, "its_ligands": "It had 1 of its 2 ligands, and took 1 from other atoms.", "atoms_tried": 12, "largest_move_of_the_rest_Å": 2.26, "with_the_rest_in_its_lowest_known_form": {"about": "Another calculation reached a lower structure of the remaining atoms, by taking H₂O off the surface with added HF (1 in the cell), in another structure of that surface. Getting there from this one may take several hops, which weren't calculated.", "energy_eV": {"r²SCAN+rVV10": 1.01, "RPBE": -0.21, "rev-vdW-DF2": 0.76, "HSE06": 0.38}}}]}, "the_modified_layer": {"about": "All in r²SCAN+rVV10, as means over each group. For the surface's own atoms, two numbers are the values before and after the modification. Bonds are judged by distance. A back bond joins two of the starting surface's atoms, other than H and terminal groups, and counts as broken once it's 25% longer or another atom has gone into it. ICOHP (more negative for a stronger covalent bond, and not a bond energy) and the bond order ICOBI come from our DFT code's own, still provisional projection, and compare only between bonds of the same elements. Bader's charges are left out where their basins are in doubt. Löwdin's depend on the projection, and show only trends.", "added_atoms": [{"atoms": "1 F, bonded to 1 Hf", "height_over_those_Å": 1.56, "Bader_charge_e": -0.78, "Löwdin_charge_e": -0.53, "F–Hf": {"length_Å": 2.002, "ICOHP_eV": -5.71, "ICOBI": 0.63}}, {"atoms": "1 H, bonded to 1 O", "height_over_those_Å": -0.07, "Bader_charge_e": 0.67, "Löwdin_charge_e": 0.39, "H–O": {"length_Å": 1.056, "ICOHP_eV": -7.69, "ICOBI": 0.57}}], "lowest_and_highest_added_atom_over_the_starting_top_Å": [-2.07, -1.22], "mean_distance_to_the_nearest_like_added_atom_Å": {"F": 10.82, "H": 10.82}, "the_surface's_atoms": [{"atoms": "1 Hf, bonded to 1 F of the added atoms", "rise_Å": 0.23, "Bader_charge_e": [2.67, 2.76], "change_of_Löwdin_charge_e": 0.06, "back_bonds_an_atom": {"before": 6.0, "kept": 6.0}, "kept_back_bonds": {"to": "O", "length_Å": [2.102, 2.203], "ICOHP_eV": [-4.87, -4.08], "ICOBI": [0.608, 0.498]}}, {"atoms": "1 O, bonded to 1 H of the added atoms", "rise_Å": -0.64, "Bader_charge_e": [-1.26, -1.26], "change_of_Löwdin_charge_e": 0.11}], "broken_back_bonds_in_the_cell": 2}, "levels_eV": {"about": "The edges are the highest filled and lowest empty levels on the mesh, from the vacuum over the top face. The whole slab's are often states of its untreated back, so the upper half's take only levels with a third or more of their weight above about the starting slab's middle, and can jump by 1 eV or more as a level crosses that share. They are a thin slab's, which may be surface states, and aren't the bulk's ionisation energy or electron affinity.", "edges": {"r²SCAN+rVV10": {"before": {"whole_slab": [-5.67, -1.39], "upper_half": [-5.67, -1.39]}, "after": {"whole_slab": [-5.83, -1.64], "upper_half": [-5.83, -1.64]}}, "HSE06": {"before": {"whole_slab": [-6.37, -1.06], "upper_half": [-6.37, -1.06]}, "after": {"whole_slab": [-6.52, -1.27], "upper_half": [-6.52, -1.27]}}}, "rise_of_the_vacuum_level_over_the_held_atoms'_potential": {"r²SCAN+rVV10": 0.1, "RPBE": 0.08, "rev-vdW-DF2": 0.1, "HSE06": 0.11}}, "other_structures": {"others_that_r²SCAN+rVV10_relaxed_to_within_0.01_to_0.2_eV_a_cell": 4, "some_with_other_sites_or_bonds (which needn't be the next lowest)": [{"r²SCAN+rVV10_energy_above_this_one_eV_a_cell": 0.07, "added_atoms": "1 F bonded to 2 Hf; 1 H bonded to 1 O. Broken bonds of the surface's own: 4. New ones: 2."}, {"r²SCAN+rVV10_energy_above_this_one_eV_a_cell": 0.07, "added_atoms": "1 F bonded to 1 Hf; 1 H bonded to 1 O. Broken bonds of the surface's own: 1. New ones: 2."}, {"r²SCAN+rVV10_energy_above_this_one_eV_a_cell": 0.21, "added_atoms": "1 F bonded to 1 Hf; 1 H bonded to 1 O. Broken bonds of the surface's own: 0."}]}, "structure": {"about": "Relaxed in r²SCAN+rVV10, in Cartesian Å, and without its 64 deepest atoms.", "cell": [[11.045, 0.0, 0.0], [-0.301, 10.819, 0.0], [0.0, 0.0, 32.0]], "added": ["H 3.50 6.03 13.78", "F 8.14 1.57 12.93"], "others": ["H 4.80 5.32 14.52", "H 2.38 7.81 13.90", "O 4.13 5.18 13.85", "H 3.08 3.15 13.71", "O 2.59 7.04 13.37", "H 2.58 0.03 13.27", "H 6.47 2.69 13.19", "O 5.53 2.93 13.14", "H 7.51 4.60 13.03", "O 2.86 2.57 12.97", "O 6.87 5.28 12.81", "O 2.99 10.59 12.67", "H 5.42 9.86 12.66", "O 5.81 10.74 12.60", "Hf 4.60 1.38 12.02", "Hf 4.98 4.63 11.89", "O 0.83 4.95 11.88", "O 0.90 8.65 11.83", "O 5.42 6.72 11.65", "O 9.53 6.78 11.65", "Hf 1.87 6.83 11.47", "Hf 7.84 0.35 11.37", "O 9.53 10.52 11.33", "O 3.23 5.25 11.27", "Hf 7.51 6.58 11.22", "Hf 1.91 3.29 11.16", "H 4.83 7.19 11.04", "O 1.59 1.20 11.00", "O 7.88 8.61 10.97", "O 6.36 1.87 10.88", "Hf 10.10 8.60 10.78", "O 3.96 2.93 10.75", "O 8.36 4.69 10.70", "Hf 2.19 10.04 10.69", "Hf 10.32 5.12 10.59", "O 4.34 0.14 10.47", "O 3.04 8.05 10.29", "O 8.83 1.80 10.24", "O -0.02 3.14 10.22", "Hf 10.74 1.05 9.98", "O 0.41 6.83 9.93"]}, "run_times": ["r²SCAN+rVV10 relaxation of the starting surface in our DFT code, with other functionals' single points (105 atoms): 673 s on 16 vCPUs (AMD EPYC).", "r²SCAN+rVV10 relaxations of a gas in our DFT code, with other functionals' single points, 2 runs (2 to 3 atoms): 800 to 1,851 s each on 8 vCPUs (AMD EPYC).", "relaxations with the treatment undone, on the learned potential PET-MAD-S (1.6): 67 s on 16 vCPUs (Intel Xeon).", "HSE06 single points in our DFT code, from r²SCAN+rVV10's states (105 atoms): 58 s on one H200.", "basin hopping on the learned potentials PET-MAD-XS and PET-MAD-S (1.6), 2 runs (107 atoms): 921 to 1,971 s each on 16 vCPUs (AMD EPYC, Intel Xeon).", "r²SCAN+rVV10 relaxations of a coverage's candidates in our DFT code, with other functionals' single points, 2 runs (107 atoms): 1,690 to 2,946 s each on 16 vCPUs (AMD EPYC, Intel Xeon Platinum 8488C).", "relaxations with a learned potential, and not DFT (107 atoms): 2 s on one shared H100.", "r²SCAN+rVV10 relaxations of the surfaces that products leave behind, in our DFT code, with other functionals' single points (104 atoms): 1,183 s on 16 vCPUs (AMD EPYC).", "HSE06 single points in our DFT code, from r²SCAN+rVV10's states (107 atoms): 103 s on one H100."]}